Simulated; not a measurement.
{"formula": "La2Rh2Sn", "space_group": "Immm", "property": "electric field gradients and quadrupole couplings", "method": {"name": "r²SCAN", "program": "dft", "known_error": "In our tests on 74 crystals, 83 quadrupole couplings of various elements lay typically 10% from the measured ones, and within 25% four times in five, though small ones can be far off."}, "notes": ["The gradients are for atoms at rest. Vzz is the tensor's principal value of largest size. A coupling is the size of eQVzz/h, for the isotope's tabulated quadrupole moment Q (Stone, IAEA, INDC(NDS)-0833, 2021).", "Spin–orbit coupling is left out, which can move the gradients at and beside Sn. In our tests it moved some heavy elements' by next to nothing, and Bi's in Bi₂Se₃ by over half."], "caution": "Some of these results are doubtful; see the notes after them.", "values": {"sites": {"La": {"Vzz_1e21_V_per_m2": 7.37, "asymmetry": 0.28, "Vzz_axis": "along b", "isotope": "139La", "quadrupole_coupling_size_MHz": 36.7, "highest_NQR_line_MHz": 7.81}, "Rh": {"Vzz_1e21_V_per_m2": 12.2, "asymmetry": 0.41}, "Sn": {"Vzz_1e21_V_per_m2": 2.66, "asymmetry": 0.25}}}, "structure": {"cell": {"a": 4.54, "b": 5.965, "c": 8.665}, "sites": [["La", "4i", 0, 0, 0.2946], ["Rh", "4g", 0, 0.2661, 0], ["Sn", "2b", 0, 0.5, 0.5]], "relaxed_in": "r²SCAN", "starting_structure": "a calculated one from the Alexandria database"}, "ground_state": {"method": "r²SCAN", "program": "dft", "energy_above_hull_meV_per_atom": 36, "magnetic_order": "none"}, "notes_on_the_results": {"notes": ["At Rh and Sn, a coarser mesh of k-points may change the gradient by up to a quarter, or by 0.04 × 10²¹ V/m² where it is small.", "The remaining notes are on the crystal's structure and ground state.", "Another structure of this formula, one from Alexandria in space group C2/c, lies 30 meV per atom below the crystal."]}, "run_times": {"this_property": ["r²SCAN single point with electric field gradients (5 atoms, 3,456 k-points): 10 s on 16 vCPUs (AMD EPYC).", "r²SCAN single point with electric field gradients (5 atoms, 1,600 k-points): 14 s on 4 vCPUs (AMD EPYC).", "Together these used 3.6 vCPU-minutes."]}}